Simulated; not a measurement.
{"step": "WOBr* → WO* + Br*", "face": "W(110)", "about": "Part of a network of reactions for the thermal atomic layer deposition of W on itself. The slab was cut from the crystal at rev-vdW-DF2's lattice (a = 3.172 Å), and is 6.7 Å thick, with its lowest 50% of atoms held. In rev-vdW-DF2's tests of this slab with Cl, CO and an adatom, a finer k-mesh than the energies' moved an energy of adsorption by up to 0.04 eV (2.1%), a wider cell (where the site was the same) by 0.010 eV (0.5%), and more held layers by 0.02 eV (0.8%), where the percentages are of those energies' mean size.", "method": "Plane-wave PAW DFT in our DFT code. rev-vdW-DF2 made the structures and vibrations, from starts that learned potentials proposed, and r²SCAN+rVV10, optB88-vdW and RPBE are single points on those structures. optB88-vdW is close kin to rev-vdW-DF2, so their agreement shows little, and RPBE has no dispersion, so it binds large fragments too weakly. A star marks what is adsorbed. Each fragment is alone in its cell on a clean face, where a film that grows is crowded and rough. Energies are electronic, with no zero-point energy unless they say so. The slab is W64, with its lowest 32 atoms held, in a cell of 1.14 nm² by 22.5 Å, with a dipole correction. Its k-mesh is 3×3 for structures and 3×3 for energies, which are extrapolated from a Gaussian smearing of 0.2 eV. Each energy had a search for lower electronic states. rev-vdW-DF2's also tested for a magnet, and the other methods have spin only where it found one. Wavenumbers are with the slab held still, so by the reduced mass the stretch of a bond to one of its atoms is too low, by up to about half where that atom is much the lighter. Reactants and products are each at their lowest found, and apart, from runs that aren't among those timed here. Atoms count as bonded within 1.22 times the sum of their covalent radii plus 0.1 Å, and hollows of different stacking aren't told apart.", "search": "The learned potential PET-MAD began 18 scans and 40 guesses with the bonds half made, and refined the lowest, which it also tried at 24 other places. Another learned potential climbed from 32 copies of the lowest tops. DFT tried 3 of the lowest paths, and a lower one may exist. Moves between sites and conformers are taken to be faster than the step. One calculator jumped between all these structures, which is the likely cause of any warning on its trajectory's energy.", "known_errors": ["Against 15 barriers of small molecules on Ru, Rh, Ir and NiAl, derived from measurements (three are those of functionals that match molecular beams, one of them RPBE), the mean absolute error was 0.41 eV (46% of the mean size) in rev-vdW-DF2, 0.50 (55%) in r²SCAN+rVV10, 0.35 (39%) in optB88-vdW and 0.16 (18%) in RPBE. On average rev-vdW-DF2 put the 7 from the gas 0.56 eV (77%) too low, the 5 splittings on the surface 0.29 eV (31%) too low and the 3 recombinations 0.28 eV (22%) too high. In rev-vdW-DF2, 29 differences between them of over 0.2 eV (0.87 on average) were 58% off, and 86% had the right sign. So rev-vdW-DF2 missed our pass mark (0.2 eV and 25%, with differences under 50% off and 85% right in sign). RPBE met it. Trends between faces are barely tested. No measured case had a halogen, a precursor or a large ligand, or was on Mo or a silicide.", "In all 26 whole reactions that were checked against tabulated enthalpies (of metal halides, carbonyls and RuO₄), all four methods put the way from the gaseous precursor to the film too far uphill, by a mean 1.6 to 1.9 eV a molecule (47% to 57% of the mean size). Their spread doesn't show this error, and how it's shared among the steps is unknown.", "A random 162 steps were searched again on PET-MAD alone, about three times as hard and from another seed. In rev-vdW-DF2 its top was over 0.1 eV lower (about 14% of a typical barrier) in 24, and that much higher in 11. Only 10 of the lower ones were converged saddles that lead to the products, and those were at most 0.5 eV lower.", "As a test of the program alone, VASP made r²SCAN+rVV10 single points on the same structures for 1099 steps of smaller fragments without spin. Its barriers differed from our DFT code's by a mean 0.004 eV (0.6% of their mean size), and by at most 0.03."], "outcome": "The top is a saddle that was converged on DFT's forces, with a negative curvature along its mode. DFT relaxations from its two sides gave the structures before and after it. Those could stop at 0.05 eV/Å, so either may be a shelf and no true minimum.", "top_above_the_reactants_eV": {"rev-vdW-DF2": 0.54, "r²SCAN+rVV10": 0.58, "optB88-vdW": 0.56, "RPBE": 0.62, "range": "0.08 eV, 14% of their mean size (0.04 eV without RPBE)"}, "reaction_energy_eV": {"rev-vdW-DF2": 0.47, "r²SCAN+rVV10": 0.47, "optB88-vdW": 0.51, "RPBE": 0.55, "range": "0.08 eV, 16% of their mean size (0.04 eV without RPBE)", "signs": "agree"}, "rates": {"about": "By transition-state theory, at kT/h over the highest in free energy of the top and the two sides, with no tunnelling, diffusion or count of equivalent paths. Where two fragments meet, a constant is per site, and is to be multiplied by both coverages. The adsorbate's atoms vibrate harmonically on a rigid slab, with imaginary modes and those under 50 cm⁻¹ raised to that, which understates the entropy of what is loosely bound.", "°C": [200, 300, 400], "forward": {"rev-vdW-DF2_zero_point_change_to_the_top_eV": -0.01, "rev-vdW-DF2_prefactor_over_the_top_at_300_°C_per_s": "2.9e+12", "log10_rate_constant_per_s": {"rev-vdW-DF2": [6.8, 7.8, 8.5], "r²SCAN+rVV10": [6.3, 7.4, 8.2], "optB88-vdW": [6.6, 7.6, 8.3], "RPBE": [5.9, 7.0, 7.9], "range": [0.9, 0.8, 0.6], "range_without_RPBE": [0.5, 0.4, 0.3]}}, "backward": {"rev-vdW-DF2_zero_point_change_to_the_top_eV": -0.01, "rev-vdW-DF2_prefactor_over_the_top_at_300_°C_per_s": "3.7e+12", "log10_rate_constant_per_s": {"rev-vdW-DF2": [11.8, 12.0, 12.1], "r²SCAN+rVV10": [11.4, 11.6, 11.8], "optB88-vdW": [12.1, 12.2, 12.3], "RPBE": [11.9, 12.0, 12.1], "range": [0.7, 0.6, 0.5], "range_without_RPBE": [0.7, 0.6, 0.5]}}}, "in_rev-vdW-DF2": {"apart": {"WOBr*": "W to 4 W; Br to 1 W; O to 1 W", "WO*": "W to 4 W; O to 1 W", "Br*": "Br to 3 W"}, "along_the_path": {"before": {"eV_against_the_top_on_the_structures_mesh": -0.54, "parting_W1–Br2_Å": 2.54, "bonded": "W to 4 W; Br to 1 W; O to 1 W"}, "top": {"eV_against_the_top_on_the_structures_mesh": 0.0, "parting_W1–Br2_Å": 3.35, "bonded": "W to 4 W; Br to 3 W; O to 1 W"}, "after": {"eV_against_the_top_on_the_structures_mesh": -0.06, "parting_W1–Br2_Å": 3.86, "bonded": "W to 4 W; Br to 3 W; O to 1 W"}}, "at_the_top": {"bonds_to_the_slab_Å": {"W1–W(s)": [2.54, 2.55, 2.84, 2.9], "Br2–W(s)": [2.61, 3.02, 3.04], "O3–W(s)": [2.02]}, "own_bonds_Å": {"W1–O3": 1.85}, "bader_charge_e": -1.0, "bader_charges_e": {"W1": 0.52, "Br2": -0.52, "O3": -1.0}, "work_function_eV": {"clean": 5.02, "with_it": 4.7}, "d_band_centre_of_the_bonded_atoms_when_clean_eV": 0.0, "largest_move_of_a_slab_atom_Å": 0.25, "wavenumbers_cm-1": "63i 32 89 99 159 173 224 406 674", "structure_Å": "W1 0.00 0.00 1.96; Br2 2.70 -1.93 2.35; O3 -1.49 1.06 2.22; W(s) -0.95 -1.33 0.01; W(s) -1.85 1.31 0.25; W(s) 1.76 -1.24 0.02; W(s) 0.94 1.34 0.01; W(s) 2.73 -3.86 0.03; W(s) 4.55 -1.28 0.03"}}, "run_times": ["a search for a fragment's poses with the learned potential PET-MAD (67 atoms): 250 s on 16 vCPUs (AMD EPYC).", "a search for a step's saddles with the learned potential PET-MAD (67 atoms): 544 s on 16 vCPUs (Intel Xeon).", "rev-vdW-DF2 search for a saddle and its ends in our DFT code, with the learned potential PET-MAD choosing the steps, 2 runs (67 atoms): 676 to 901 s each on 16 vCPUs (Intel Xeon).", "rev-vdW-DF2 relaxation of a slab in our DFT code (64 atoms): 78 s on 16 vCPUs (Intel Xeon).", "rev-vdW-DF2 single point on a slab in our DFT code, with a search for lower electronic states, 3 runs (64 to 67 atoms): 35 to 362 s each on 16 vCPUs (AMD EPYC).", "r²SCAN+rVV10 single point on a slab in our DFT code, with a search for lower electronic states, 2 runs (64 to 67 atoms): 132 to 196 s each on 16 vCPUs (AMD EPYC, Intel Xeon).", "optB88-vdW single point on a slab in our DFT code, with a search for lower electronic states, 2 runs (64 to 67 atoms): 66 to 75 s each on 16 vCPUs (AMD EPYC, Intel Xeon).", "RPBE single point on a slab in our DFT code, with a search for lower electronic states, 2 runs (64 to 67 atoms): 36 to 49 s each on 16 vCPUs (AMD EPYC).", "searches for saddles and their ends with a learned potential, and not DFT (67 atoms): 13 s on one shared H100.", "rev-vdW-DF2 force constants of an adsorbate by finite differences in our DFT code (67 atoms): 383 s on 16 vCPUs (AMD EPYC)."]}